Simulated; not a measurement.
{"formula": "Co2NpCl8", "space_group": "C2/c", "property": "orbital make-up of the electronic states", "method": {"name": "r²SCAN+U+rVV10 (U = 2.3 eV on Co), with Löwdin's projections of the states", "program": "our DFT code", "known_error": "In our tests on eleven compounds of Cr to Ni, VASP's U, which acts on other orbitals than our DFT code's, gave the d states 1 to 9 points more of the valence edge, in one made the lowest empty state another band's, and moved the d states' centre up by up to 0.4 eV and the anion's p down by up to 0.6 in the five where those were compared, while another choice of orbitals often changes a share by 10 to 60% of itself."}, "notes": ["Our DFT code projects the states on free atoms' orbitals, made orthogonal by Löwdin's method, and our own script averages over energy, so counts and shares are approximate.", "A shell's centre is the mean energy of the middle 80% of its filled states, over all its element's atoms, and its marks are the means around their 10% and 90% points. Its count includes its share of the bonds, so a formally empty shell has one too.", "Energies are from the valence-band top, and states are counted down to −12 eV, or −17 for Np 6d and Cl 3p. A shell may have gaps between its marks, so its centre is a mean and needn't be a level. Weight in a distant band can pull a mark far out, and the centre too.", "The U lowers the filled states of the shell that it acts on and raises the empty ones, so these figures depend on its size.", "In reality the 5f states of Np are much changed by spin–orbit coupling and by correlation, which are left out, so their figures are only a rough guide.", "The shares of the highest filled and the lowest empty state are means over any states that are degenerate with them. Those within 0.3 eV can differ, since a flatter band nearby can outweigh that state.", "The rest of the states lies in shells that aren't named, such as most elements' outer s, or in no orbital, as between the atoms. Most metals' empty p shells aren't projected on, so their neighbours' counts and shares take in part of that weight.", "The d shell of Np is wide enough to take in part of the neighbours' states, so its weight in the filled states can be too high.", "The remaining notes are on the crystal's structure and ground state.", "A partly filled 5f shell has several states in r²SCAN, and a calculation can end in one that is up to 0.1 eV per atom above the lowest, with another gap and another ranking of the magnetic orders.", "The ground state's moments on neptunium are the spins alone, without the orbital moments that spin–orbit coupling brings. The real moments on neptunium, and their order, may be quite different, or they may vanish.", "r²SCAN puts the filled 5f levels of neptunium too high and the empty ones too low, so the real gap may be much wider than r²SCAN's, as it was by 1.5 to 2 eV in our tests of three dioxides.", "r²SCAN+U+rVV10 can choose the wrong magnetic order, or give one to a crystal that really has none."], "caution": "The crystal's structure or ground state is in some doubt; see the notes after the results.", "structure": {"cell": {"a": 15.491, "b": 6.284, "c": 13.272, "beta": 128.49}, "sites": [["Co", "8f", 0.0009, 0.2503, -0.0626], ["Np", "4e", 0, 1.2489, 0.25], ["Cl", "8f", 0.1253, 0.4471, 0.7679], ["Cl", "8f", 0.1069, 0.0732, 0.1513], ["Cl", "8f", 0.1265, 0.0551, -0.0859], ["Cl", "8f", 0.1078, 0.5754, 0.0055]], "relaxed_in": "r²SCAN+U+rVV10 (U = 2.3 eV on Co)", "starting_structure": "a calculated one from the Alexandria database"}, "values": {"filled_shells": {"Co 3d": {"electrons_per_atom": 7.2, "centre_eV": -3.23, "lower_mark_eV": -5.0, "upper_mark_eV": -0.9}, "Np 6d": {"electrons_per_atom": 2.1, "centre_eV": null, "lower_mark_eV": null, "upper_mark_eV": -1.5}, "Np 5f": {"electrons_per_atom": 3.8, "centre_eV": -0.65, "lower_mark_eV": -2.3, "upper_mark_eV": -0.1}, "Cl 3p": {"electrons_per_atom": 5.4, "centre_eV": -2.25, "lower_mark_eV": -4.1, "upper_mark_eV": -0.7}}, "shares_within_0.3_eV_of_the_valence_band_top_percent": {"Cl 3p": 46, "Np 5f": 45, "Co 3d": 6, "Np 6d": 1, "the rest": 1}, "shares_within_0.3_eV_of_the_conduction_band_bottom_percent": {"Np 5f": 86, "Cl 3p": 11, "Np 6d": 1, "Co 3d": 1, "the rest": 1}, "shares_of_the_highest_filled_state_percent": {"Cl 3p": 81, "Np 5f": 13, "Co 3d": 5, "Np 6d": 1, "the rest": 1}, "shares_of_the_lowest_empty_state_percent": {"Np 5f": 85, "Cl 3p": 10, "Co 3d": 2, "Np 6d": 1, "the rest": 1}, "other_spins_edge_below_the_valence_band_top_eV": 0.14, "other_spins_edge_above_the_conduction_band_bottom_eV": 0.97, "top_and_bottom_have_opposite_spins": false}, "ground_state": {"method": "r²SCAN+U+rVV10", "program": "our DFT code", "energy_above_hull_meV_per_atom": 42, "magnetic_order": "ferrimagnetic"}, "notes_on_the_results": {"notes": ["Part of Np 6d lies far down, among the s bands, which pull its lower mark down to −14.5 eV, and can pull its centre too, which comes out at −5.33 eV, so neither is given as a value.", "The remaining notes are on the crystal's structure and ground state.", "The crystal's relaxation moved far from the starting structure.", "The electrons with a U may settle in several states, and this is the lowest that a search found in this cell.", "The search for the band edges with spin–orbit coupling has an SCF of its own, which ended 8.2 meV per atom below a first run's. So the values with the coupling are the search's."]}, "run_times": {"this_property": ["Our DFT code, r²SCAN+U+rVV10 single point with density of states (22 atoms, 5×5×5 k-mesh, 10×10×10 k-mesh for the density of states, spin-polarised): 14 min on 16 vCPUs (AMD EPYC)."]}}